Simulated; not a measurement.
{"formula": "Mg3Te2Se", "space_group": "Cc", "property": "point defect", "of": {"defect": "Se vacancy"}, "method": {"name": "r²SCAN+rVV10 supercell at one k-point, searched from several starting structures in PBEsol, corrected for its size, and set against HSE06's band edges", "program": "VASP 6.6.1, with our DFT code for the band edges and the permittivity, and pydefect 0.10.1 for the correction", "known_error": "Seven anion vacancies' levels were 0.6 eV from measured ones on average; formation energies were 0.5 eV off for Schottky and Frenkel pairs, nearly all in halides, and a like calculation of neutral oxygen vacancies was 0.8 eV off."}, "notes": ["Charges from +2 to −4 were calculated, in a supercell of 48 atoms whose images lie 11.7 Å apart. There, at one mean-value k-point, away from Γ, VASP relaxed 22 defect structures with PBEsol, and then, with r²SCAN+rVV10, the best at each charge that the defect held. A relaxation stops, often at its first step in the second functional, once it is predicted to gain under 4 meV more in the first or 8 meV in the second, and that gain is counted. One that runs out of steps may have up to 50 meV left. The size correction (after Kumagai and Oba) uses a static permittivity of 7.1.", "The remaining notes are on the crystal's structure and ground state.", "The gap in r²SCAN+rVV10 is typically 20 to 30% too narrow, by our tests.", "With spin–orbit coupling a gap in r²SCAN+rVV10 is usually too narrow, so it needn't be nearer the real one than the gap without."], "caution": "Some of these results are doubtful; see the notes after them.", "values": {"host_band_gap_eV": 3.2, "stable_charges": [2, 0, -1], "further_charges_may_be_stable": true, "transition_levels": [{"charges": "+2/0", "above_valence_band_eV": 1.45, "below_conduction_band_eV": 1.75}, {"charges": "0/-1", "above_valence_band_eV": 2.95, "below_conduction_band_eV": 0.26}], "formation_energy_with_fermi_level_at_valence_band_top_eV": {"+2": -1.2, "+1": 0.34, "0": 1.7, "-1": 4.65, "-2": 8.24}, "formation_energy_with_fermi_level_in_mid_gap_eV": 1.7, "growth_for_these_energies": {"favours_the_defect": "most", "chemical_potentials_from_elements_at_0_K_eV": {"Se": -2.95}, "in_equilibrium_with": ["the phases into which the crystal would decompose, in its place", "elemental Mg", "solid MgSe from the Materials Project"]}, "opposite_growth": {"chemical_potentials_from_elements_at_0_K_eV": {"Se": -0.98}, "in_equilibrium_with": ["the phases into which the crystal would decompose, in its place", "solid MgSe from the Materials Project", "solid MgTe from the Materials Project", "solid MgTe₂ from the Materials Project"], "adds_to_formation_energy_eV": 1.97}, "unpaired_electrons": {"+2": 0, "0": 0, "-1": 1}, "capture_of_a_carrier": {"charge_before": 2, "captures": "electron", "zero_phonon_line_eV": 1.67, "relaxation_energy_eV": 1.01, "mean_phonon_energy_meV": 13, "huang_rhys_factor": 79.7, "classical_barrier_to_nonradiative_capture_eV": 0.11, "emission_peak_if_radiative_eV": 0.66, "emission_width_at_300_K_eV": 0.54}}, "structure": {"cell": {"a": 7.672, "b": 13.301, "c": 7.658, "beta": 109.33}, "sites": [["Mg", "4a", 0, 0.0735, 0], ["Mg", "4a", 0.0055, 0.239, 0.5225], ["Mg", "4a", 0.0302, 0.416, 0.023], ["Te", "4a", 0.3851, 0.0843, 0.1393], ["Te", "4a", 0.3874, 0.254, 0.6392], ["Se", "4a", 0.3868, 0.4202, 0.1406]], "relaxed_in": "r²SCAN+rVV10", "starting_structure": "a calculated one from the Alexandria database"}, "ground_state": {"method": "r²SCAN+rVV10", "program": "our DFT code", "energy_above_hull_meV_per_atom": 18, "magnetic_order": "none"}, "notes_on_the_results": {"notes": ["Aligned by the mean electrostatic potential, HSE06's valence-band top lies 0.29 eV below r²SCAN+rVV10's, and its conduction-band bottom 0.01 eV below r²SCAN+rVV10's, whose gap is 2.93 eV with the supercell's settings. These values leave out spin–orbit coupling, which narrows the ground state's gap by 0.19 eV. Unless it is said below, a deep level stays put while those edges move, so its depth changes by that edge's shift.", "The level (+2/0) takes more than one electron at once, but there the charge +1 lies 0.08 eV higher, so near that a negative U isn't shown.", "At a charge of +2, its 4 nearest Mg (at first 2.59 Å away) move about 0.75 Å outwards. At a charge of 0, its 4 nearest Mg (at first 2.59 Å away) move about 0.3 Å inwards. At a charge of −1, with one unpaired electron and 53% of the atoms' spin on four Mg, its 4 nearest Mg (at first 2.59 Å away) move by 0.3 to 0.5 Å inwards.", "These energies put the crystal 18 meV per atom above its competing phases of other formulas, which is within the functional's error, so it is taken as level with them, which narrows the chemical potentials' range or fixes them.", "At a charge of +2 the defect can capture an electron from the conduction-band bottom, which frees 1.67 eV. The atoms then move, by 7.1 amu^½ Å in mass-weighted distance, and give 1.01 eV to phonons, so the emission peaks at 0.66 eV. Of that relaxation, 0.10 eV is the correction for the cell's size, mostly for the ions' polarisation beyond it. The motion and its forces are only those within the cell. By the forces that set off that motion, the phonons' mean energy is 13 meV, and so the Huang–Rhys factor is 80. That makes the band 0.27 eV wide at half its height in the cold, and 0.54 eV at 300 K. The two states' parabolas cross 0.11 eV up, which is the classical barrier to capture without light. Any error in HSE06's gap passes into these energies. This capture is at the level (+2/+1), 1.54 eV above the valence-band top and 1.67 eV below the conduction-band bottom. That isn't among the levels above, since the state at a charge of +1 misses being stable by 0.08 eV where it comes nearest. In that state, with one unpaired electron, its 4 nearest Mg (at first 2.59 Å away) move by 0.1 to 0.4 Å outwards. Stiff modes rule the phonons' mean energy, so the Huang–Rhys factor is a lower bound. In our tests in GaN, this method's emission peaks were 0.15 to 0.9 eV too low.", "With the Fermi level at the valence-band top, the formation energy is 12.47 eV at a charge of −3 and 16.94 eV at −4. By these runs those charges are never stable, and in a larger cell the defect may not keep them.", "With the Fermi level less than 0.60 eV above the valence-band top its energy is below zero, so it would form until it had pushed the Fermi level back.", "HSE06 often makes so wide a gap too narrow, by a few tenths of an eV or, in the widest, by over 2 eV, so levels may lie further from one edge or both than is given, and one just inside the true gap may be missed. The edges' error also passes into the formation energies of charged states, and of those with a shallow or localised carrier."]}, "run_times": {"this_property": ["Our DFT code, r²SCAN single point, 2 runs (12 atoms): 9 s (3×3×3 k-mesh) and 24 s (5×5×5 k-mesh) on 4 vCPUs (AMD EPYC).", "Our DFT code, r²SCAN single point with band energies (12 atoms, 3×3×3 k-mesh, bands at 72 k-points): 13 s on 16 vCPUs (AMD EPYC).", "Our DFT code, r²SCAN single point with band energies (12 atoms, 3×3×3 k-mesh, bands at 13 k-points): 17 s on 4 vCPUs (AMD EPYC).", "Our DFT code, HSE06 single point with band energies (12 atoms, 20 k-points, bands at 2 k-points): 1.7 min on 16 vCPUs (AMD EPYC).", "Our DFT code, r²SCAN single point with band energies (12 atoms, 4×4×4 k-mesh, bands at 4 k-points): 24 s on 4 vCPUs (AMD EPYC).", "Our DFT code, r²SCAN DFPT Γ-point phonons, permittivity and Born charges with their ground state (12 atoms, 3×3×3 k-mesh, further k-points of its own for the field's response): 80 s on 16 vCPUs (AMD EPYC).", "pydefect, finite-size charge corrections, 28 runs: 2 to 3 s each on 4 vCPUs, summing to 64 s.", "Its runs, timed or not, include those on the perfect crystal, and any on an element, but not those behind its hull of competing phases."]}}